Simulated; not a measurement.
{"formula": "V4AlC2As", "space_group": "P-6m2", "property": "electric field gradients and quadrupole couplings", "method": {"name": "r²SCAN", "program": "dft", "known_error": "In our tests on 74 crystals, 83 quadrupole couplings of various elements lay typically 10% from the measured ones, and within 25% four times in five, though small ones can be far off."}, "notes": ["The gradients are for atoms at rest. Vzz is the tensor's principal value of largest size. A coupling is the size of eQVzz/h, for the isotope's tabulated quadrupole moment Q (Stone, IAEA, INDC(NDS)-0833, 2021). A site's number counts its element's sites in the structure's order."], "caution": "Some of these results are doubtful; see the notes after them.", "structure": {"cell": {"a": 2.996, "c": 12.183}, "sites": [["V", "2g", 0, 0, 0.3514], ["V", "2h", "1/3", "2/3", 0.1744], ["Al", "1a", 0, 0, 0], ["C", "2i", "2/3", "1/3", 0.2604], ["As", "1d", "1/3", "2/3", 0.5]], "relaxed_in": "r²SCAN", "starting_structure": "a calculated one from the Open Quantum Materials Database"}, "values": {"sites": {"V1": {"Vzz_1e21_V_per_m2": 0.09, "asymmetry": 0.0, "isotope": "51V", "quadrupole_coupling_size_MHz": 0.112, "highest_NQR_line_MHz": 0.024}, "V2": {"Vzz_1e21_V_per_m2": 0.94, "asymmetry": 0.0, "isotope": "51V", "quadrupole_coupling_size_MHz": 1.18, "highest_NQR_line_MHz": 0.253}, "Al": {"Vzz_1e21_V_per_m2": -3.75, "asymmetry": 0.0, "isotope": "27Al", "quadrupole_coupling_size_MHz": 13.3, "highest_NQR_line_MHz": 3.98}, "C": {"Vzz_1e21_V_per_m2": 0.16, "asymmetry": 0.0}, "As": {"Vzz_1e21_V_per_m2": -11.2, "asymmetry": 0.0, "Vzz_axis": "along c", "isotope": "75As", "quadrupole_coupling_size_MHz": 84.2, "highest_NQR_line_MHz": 42.1}}}, "ground_state": {"method": "r²SCAN", "program": "dft", "energy_above_hull_meV_per_atom": 52, "magnetic_order": "none"}, "notes_on_the_results": {"notes": ["By Löwdin's projections, As's p orbital along the axis of Vzz holds 1.35 electrons, and the two across it 1.17 each on average. These counts move charge from anions to cations, so they compare only between sites with like neighbours, and to about 0.03 electron. In our tests an imbalance of under 0.2 electron followed the gradient poorly.", "At V1, V2, Al and C, a coarser mesh of k-points may change the gradient by up to a quarter, or by 0.04 × 10²¹ V/m² where it is small."]}, "run_times": {"this_property": ["r²SCAN single point with electric field gradients (8 atoms, 5,103 k-points): 13 s on 16 vCPUs (AMD EPYC).", "r²SCAN single point with electric field gradients (8 atoms, 2,646 k-points): 20 s on 4 vCPUs (AMD EPYC).", "r²SCAN single point (8 atoms, 1,156 k-points): 15 s on 4 vCPUs (AMD EPYC).", "Together these used 5.8 vCPU-minutes."]}}